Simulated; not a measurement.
{"formula": "YAuS2", "space_group": "R-3m", "property": "point defect", "of": {"defect": "Y vacancy"}, "method": {"name": "r²SCAN+rVV10 supercell at one k-point, searched from several starting structures in PBEsol, corrected for its size, and set against HSE06's band edges", "program": "VASP 6.6.1, with our DFT code for the band edges and the permittivity, and pydefect 0.10.1 for the correction", "known_error": "This sort of defect wasn't checked systematically, but donors' levels deeper than 0.1 eV were 0.4 eV from measured ones on average, and anion vacancies' 0.6 eV, and localised holes were up to 0.8 eV too deep; formation energies were 0.5 eV off for Schottky and Frenkel pairs, nearly all in halides, and a like calculation of neutral oxygen vacancies was 0.8 eV off."}, "notes": ["Charges from +3 to −3 were calculated, in a supercell of 48 atoms whose images lie 11.2 Å apart. There, at one mean-value k-point, away from Γ, VASP relaxed 42 defect structures with PBEsol, and then, with r²SCAN+rVV10, the best at each charge that the defect held. A relaxation stops, often at its first step in the second functional, once it is predicted to gain under 4 meV more in the first or 8 meV in the second, and that gain is counted. One that runs out of steps may have up to 50 meV left. The size correction (after Kumagai and Oba) uses a static permittivity of 9.0 to 10.0 by axis.", "The remaining notes are on the crystal's structure and ground state.", "The gap in r²SCAN+rVV10 is typically 20 to 30% too narrow, by our tests.", "With spin–orbit coupling a gap in r²SCAN+rVV10 is usually too narrow, so it needn't be nearer the real one than the gap without."], "caution": "Some of these results are doubtful; see the notes after them.", "values": {"host_band_gap_eV": 2.76, "stable_charges": [1, -2, -3], "further_charges_may_be_stable": true, "transition_levels": [{"charges": "+1/-2", "above_valence_band_eV": 0.88, "below_conduction_band_eV": 1.88}, {"charges": "-2/-3", "above_valence_band_eV": 1.24, "below_conduction_band_eV": 1.52, "kind": "hole localised at the defect"}], "formation_energy_with_fermi_level_at_valence_band_top_eV": {"+3": 2.98, "+2": 3.1, "+1": 2.45, "0": 3.36, "-1": 4.29, "-2": 5.08, "-3": 6.32}, "formation_energy_with_fermi_level_in_mid_gap_eV": 2.19, "growth_for_these_energies": {"favours_the_defect": "most", "chemical_potentials_from_elements_at_0_K_eV": {"Y": -5.8}, "in_equilibrium_with": ["the phases into which the crystal would decompose, in its place", "elemental Au", "solid AuS from our own calculations", "solid Y₂S₃ from the Materials Project"]}, "unpaired_electrons": {"+1": 0, "-2": 1, "-3": 0}, "capture_of_a_carrier": {"charge_before": -2, "captures": "electron", "zero_phonon_line_eV": 1.52, "relaxation_energy_eV": 0.5, "mean_phonon_energy_meV": 25, "huang_rhys_factor": 20.1, "classical_barrier_to_nonradiative_capture_eV": 0.51, "emission_peak_if_radiative_eV": 1.02, "emission_width_at_300_K_eV": 0.39}}, "structure": {"cell": {"a": 4.06, "c": 22.081}, "sites": [["Y", "3a", 0, 0, 0], ["Au", "3b", 0, 0, 0.5], ["S", "6c", 0, 0, 0.3968]], "relaxed_in": "r²SCAN+rVV10", "starting_structure": "a calculated one from the Alexandria database"}, "ground_state": {"method": "r²SCAN+rVV10", "program": "our DFT code", "energy_above_hull_meV_per_atom": 78, "magnetic_order": "none"}, "notes_on_the_results": {"notes": ["Aligned by the mean electrostatic potential, HSE06's valence-band top lies 0.41 eV below r²SCAN+rVV10's, and its conduction-band bottom 0.28 eV above r²SCAN+rVV10's, whose gap is 2.06 eV with the supercell's settings. These values leave out spin–orbit coupling, which narrows the ground state's gap by 0.18 eV. Unless it is said below, a deep level stays put while those edges move, so its depth changes by that edge's shift.", "The level (+1/−2) takes more than one electron at once, but there the charge 0 lies 0.03 eV higher and −1 lies 0.08 eV higher, so near that a negative U isn't shown. At the level (−2/−3) the hole is localised on and around one S (one with 1 Au and 2 Y neighbours). Its energy is taken from the orbital that it empties, in the distorted cell with that orbital filled, since r²SCAN would spread it out, and moves with the valence-band top from r²SCAN to HSE06.", "At a charge of −3, its 6 nearest S (at first 2.73 Å away) move about 0.1 Å outwards. At a charge of +1, one S atom nearby moves 2.3 Å, and then has 2 S at 2.14 Å and 1 Au at 2.34 Å. At a charge of −2 the defect has the localised hole. 44% of its orbital is on one S, with 22% on one Au nearby. The S's bond to Au, of 2.28 Å, shortens by 0.05 Å, and its 2 bonds to Y, of 2.65 Å, lengthen by 0.13 Å. At one Au, the angle between its two bonds opens from 166° to 179°.", "At a charge of −1 it or the atoms near it can rearrange, but the best such structure that was found misses being stable by 0.08 eV where it comes nearest: one S atom nearby moves 1.0 Å, and then has 1 S at 2.15 Å and 1 Au at 2.29 Å, while one other S atom moves 0.9 Å.", "These energies put the crystal 78 meV per atom above its competing phases of other formulas, so it is taken as level with them, which narrows the chemical potentials' range or fixes them.", "At a charge of −2 the defect can capture an electron from the conduction-band bottom, which frees 1.52 eV. The atoms then move, by 7.7 amu^½ Å in mass-weighted distance, and give 0.50 eV to phonons, so the emission peaks at 1.02 eV. Of that relaxation, 0.19 eV is the correction for the cell's size, mostly for the ions' polarisation beyond it. The motion and its forces are only those within the cell. By the forces that set off that motion, the phonons' mean energy is 25 meV, and so the Huang–Rhys factor is 20. That makes the band 0.27 eV wide at half its height in the cold, and 0.39 eV at 300 K. The two states' parabolas cross 0.51 eV up, which is the classical barrier to capture without light. Any error in HSE06's gap passes into these energies. Stiff modes rule the phonons' mean energy, so the Huang–Rhys factor is a lower bound. In our tests in GaN, this method's emission peaks were 0.15 to 0.9 eV too low.", "At a charge of +1 at least one starting structure didn't settle, or rearranged the whole cell, and is left out. At a charge of −1 or above, the vacancy's holes can bond the anions around it in many ways. So further starting structures brought those anions together, or moved one towards the empty site. The most promising new structures, if any, were also relaxed in r²SCAN+rVV10, and count where it finds them clearly lower. A still lower one isn't ruled out.", "With the Fermi level less than 0.65 eV below the conduction-band bottom its energy is below zero, so it would form until it had pushed the Fermi level back. No growth is in equilibrium with so unstable a crystal. Its own atoms' chemical potentials are on average 0.08 eV higher than those that are used, and one element's may be many times that, which would shift the formation energies, but not the levels.", "The size correction reaches 2.2 eV, so the energy at a charge of −3 is less sure. Only the nearest neighbours are listed, so longer bonds may be left out. HSE06 often makes so wide a gap too narrow, by a few tenths of an eV or, in the widest, by over 2 eV, so levels may lie further from one edge or both than is given, and one just inside the true gap may be missed. The edges' error also passes into the formation energies of charged states, and of those with a shallow or localised carrier.", "The remaining notes are on the crystal's structure and ground state.", "Another structure of this formula, one built by analogy with a form of YCuS₂, in space group Pnma, lies 37 meV per atom below the crystal."]}, "run_times": {"this_property": ["Our DFT code, r²SCAN single point, 2 runs (4 atoms): 4 s (100 k-points) and 7 s (400 k-points) on 4 vCPUs (AMD EPYC).", "Our DFT code, r²SCAN single point with band energies, 4 runs (4 atoms): from 5 s (100 k-points, bands at 18 k-points) to 7 s (196 k-points, bands at 4 k-points) on 4 vCPUs, summing to 24 s.", "Our DFT code, HSE06 single point with band energies (4 atoms, 100 k-points, bands at 4 k-points): 24 s on 16 vCPUs (Intel Xeon).", "Our DFT code, r²SCAN DFPT Γ-point phonons, permittivity and Born charges with their ground state (4 atoms, 196 k-points, further k-points of its own for the field's response): 47 s on 4 vCPUs (Intel Xeon).", "pydefect, finite-size charge corrections, 58 runs: 1 to 4 s each on 4 vCPUs, summing to 2.3 min.", "Its runs, timed or not, include those on the perfect crystal, and any on an element, but not those behind its hull of competing phases."]}}